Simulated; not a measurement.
{"formula": "Y2Pd6Si", "space_group": "R-3m", "property": "electric field gradients and quadrupole couplings", "method": {"name": "r²SCAN", "program": "our DFT code", "known_error": "In our tests on 74 crystals, 83 quadrupole couplings of various elements lay typically 10% from the measured ones, and within 25% four times in five, though small ones can be far off."}, "notes": ["The gradients are for atoms at rest. Vzz is the tensor's principal value of largest size. A coupling is the size of eQVzz/h, for the isotope's tabulated quadrupole moment Q (Stone, IAEA, INDC(NDS)-0833, 2021).", "The gradient at Pd is what is left of large parts that cancel. In our repeats of gradients over 0.3 × 10²¹ V/m² that passed our other checks, our DFT code's and VASP's sizes differed by over a quarter at 3 of 36 sites of Pd and 12 of 55 of Pt."], "caution": "Some of these results are doubtful; see the notes after them.", "structure": {"cell": {"a": 5.687, "c": 16.826}, "sites": [["Y", "6c", 0, 0, 0.2711], ["Pd", "18h", 0.1641, 0.8359, 0.5666], ["Si", "3a", 0, 0, 0]], "relaxed_in": "r²SCAN", "starting_structure": "a guess, made by putting other elements into another crystal's structure, and relaxing or resizing it with learned potentials"}, "values": {"sites": {"Y": {"Vzz_1e21_V_per_m2": 1.33, "asymmetry": 0.0}, "Pd": {"Vzz_1e21_V_per_m2": -8.08, "asymmetry": 0.67, "Vzz_axis": "at 41° to its shortest bond (to Si)", "isotope": "105Pd", "quadrupole_coupling_size_MHz": 129, "highest_NQR_line_MHz": 36.0}, "Si": {"Vzz_1e21_V_per_m2": -3.19, "asymmetry": 0.0}}}, "ground_state": {"method": "r²SCAN", "program": "our DFT code", "energy_above_hull_meV_per_atom": 22, "magnetic_order": "none"}, "notes_on_the_results": {"notes": ["By Löwdin's projections, Pd's d orbitals hold 9.34 electrons, and dxy + dx²−y² − (dxz + dyz)/2 − dz² is +0.05, with z along the axis of Vzz. These counts move charge from anions to cations, so they compare only between sites with like neighbours, and to about 0.03 electron. A positive imbalance makes Vzz more positive, but uneven p orbitals, which aren't counted, often outweigh it.", "At Y and Si, a coarser mesh of k-points may change the gradient by up to a quarter, or by 0.04 × 10²¹ V/m² where it is small.", "The remaining notes are on the crystal's structure and ground state.", "Learned potentials relaxed some other structures of this formula and put them higher, and DFT didn't calculate them, so one may still be lower."]}, "run_times": {"this_property": ["Our DFT code, r²SCAN single point with electric field gradients, 2 runs (9 atoms): 8 s (11×11×11 k-mesh) and 15 s (2,700 k-points) on 16 vCPUs.", "Our DFT code, r²SCAN single point (9 atoms, 675 k-points): 19 s on 4 vCPUs (AMD EPYC).", "Together these used 7.4 vCPU-minutes."]}}